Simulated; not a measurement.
{"formula": "TeCl4", "space_group": "C2/c", "property": "relaxed structure and ground state", "method": {"name": "optB86b-vdW", "program": "VASP 6.6.1", "in_general": "The crystal is relaxed with density functional theory in VASP, a plane-wave PAW code, using optB86b-vdW, a nonlocal van der Waals functional, with spin. DFT starts from a learned potential's guess (PET-MAD or PET-OMat) where that lies near the starting structure, and from the starting structure too where the guess goes far. A few collinear magnetic orders are tried wherever a moment survives, and the relaxation keeps the starting symmetry unless such an order lowers it. All this is at 0 K, for perfectly ordered crystals, without zero-point energy, spin–orbit coupling or a Hubbard U. VASP gives the energies, forces and stresses, and our own optimiser moves the atoms and the cell, with the stress corrected for the finite cutoff."}, "structure": {"cell": {"a": 16.784, "b": 10.454, "c": 14.981, "beta": 116.75}, "sites": [["Te", "8f", 0.0011, 0.231, 0.3928], ["Te", "8f", 0.1434, 0.4773, 0.821], ["Cl", "8f", 0.0005, 0.4916, 0.8795], ["Cl", "8f", -0.0002, 0.005, 0.3765], ["Cl", "8f", 0.1143, 0.2427, 0.0578], ["Cl", "8f", 0.1197, 0.2401, 0.5569], ["Cl", "8f", 0.1327, 0.2457, 0.3166], ["Cl", "8f", 0.1321, 0.2502, 0.8124], ["Cl", "8f", 0.2474, 0.4922, 0.7544], ["Cl", "8f", 0.2487, 0.4845, 0.9925]], "relaxed_in": "optB86b-vdW", "starting_structure": "a measured one from the Crystallography Open Database", "before_relaxation": {"space_group": "C2/c", "cell": {"a": 17.076, "b": 10.404, "c": 15.252, "beta": 116.82}, "sites": [["Te", "8f", 0.0026, 0.233, 0.3911], ["Te", "8f", 0.1421, 0.4726, 0.819], ["Cl", "8f", 0.0004, 0.4872, 0.8784], ["Cl", "8f", 0.0009, 0.0115, 0.3774], ["Cl", "8f", 0.1064, 0.2408, 0.0585], ["Cl", "8f", 0.1166, 0.2384, 0.5472], ["Cl", "8f", 0.1334, 0.2482, 0.3156], ["Cl", "8f", 0.1339, 0.2503, 0.8107], ["Cl", "8f", 0.2426, 0.4855, 0.7566], ["Cl", "8f", 0.2451, 0.4745, 0.9826]]}}, "values": {"volume_Å3_per_atom": 29.34, "density_g_per_cm3": 3.05, "formation_energy_eV_per_atom": -0.794, "band_gap_eV": 2.9, "least_direct_gap_eV": 2.96, "magnetic_order": "none"}, "measured": ["Measured at an unlisted temperature: a = 17.076 Å, b = 10.404 Å, c = 15.252 Å and β = 116.82° (Buss and Krebs, Inorganic Chemistry 10, 2795, 1971; COD 4344202). The relaxed volume is 2.9% smaller. In the measured cell, the relaxed fractional coordinates put every atom within 0.17 Å of its measured place. One Te atom's 3 nearest Cl in the measured crystal lie at a mean of 2.31 Å, and in the relaxed one the same atoms lie at a mean of 2.37 Å. Either the calculation or the measurement may be at fault, since published coordinates are often much less sure than the cell."], "notes_on_the_results": {"notes": ["Relaxed TeCl₄: space group C2/c, 40 atoms in the primitive cell, 29.34 Å³ per atom, 3.05 g/cm³", "Neighbours: Te1 and Te2 have 6 Cl (3 at 2.37 to 2.38 and 3 at 2.89 to 2.93 Å) [TeCl₃ trigonal pyramid]. Cl1 and Cl5 have 3 Te at 2.89 to 2.93 Å. Cl2, Cl3, Cl4, Cl6, Cl7 and Cl8 have 1 Te at 2.37 to 2.38 Å.", "The strongest bonds, judged by their lengths, form separate Te₄Cl₁₆ groups, and the shortest contact between those is Cl–Cl at 3.60 Å.", "Formation energy: −0.794 eV per atom, from trigonal Te (space group P3_121) and Cl₂ molecules.", "Magnetism: no moments survive from a start with parallel spins.", "Band gap (optB86b-vdW): 2.90 eV, indirect, from a point near k = (0.78, 0.05, −0.58) to the zone-boundary point k = (0.5, 0.5, 0). The least direct gap is 2.96 eV, at a point near k = (0.02, 0.51, 0). Here k is in the reciprocal axes of the conventional cell."]}, "run_times": {"this_calculation": ["The learned potential PET-MAD, first guess at the structure, which DFT may not use (40 atoms): 17 s on 4 vCPUs (AMD EPYC).", "VASP, optB86b-vdW single point (40 atoms, 9 k-points, spin-polarised, light settings): 5.0 min on 32 vCPUs (AMD EPYC).", "The learned potential PET-OMat, finite-difference Hessian to precondition DFT's relaxation, 2 runs (40 atoms): 16 to 18 s each on 4 vCPUs (AMD EPYC).", "VASP, optB86b-vdW relaxation, 2 runs (40 atoms): 17 min (9 k-points, 7 steps) and 18 min (18 k-points, 3 steps) on 32 vCPUs.", "VASP, optB86b-vdW single point with band energies (40 atoms, 15 k-points, bands at 121 k-points): 16 min on 32 vCPUs (AMD EPYC).", "Together these used 29 vCPU-hours."]}}